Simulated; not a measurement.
{"property": "hyperfine couplings of a paramagnetic defect, as ESR and ENDOR would see them", "host": "crystalline InGaZnO₄, with Ga and Zn ordered in rows", "formula": "InGaZnO4", "defect": "Li on a site of Zn next to Mg on a site of Zn", "symbol": "Li_Zn–Mg_Zn", "charge": 0, "spin_S": "1/2", "method": "Every coupling is calculated by DFT, and not measured, in the plane-wave PAW program VASP 6.6.1 (a patched build), with the tensors as in Szász, Hornos, Marsman and Gali (Phys. Rev. B 88, 075202). Each is under its method's name: the screened hybrid HSE06; DD-PBE0, an unscreened hybrid with a share of 1/ε∞ = 0.247 of exact exchange (with ε∞ from r²SCAN in our DFT code); the meta-GGA r²SCAN; or the GGA PBEsol. With less exact exchange a trapped carrier tends to spread further. The cell has 168 sites, on r²SCAN's lattice from our DFT code, with the Γ point alone, a cutoff of 435 eV and the PAW files Ga_d_GW, In_d, Li_sv_GW, Mg_pv, O and Zn_GW. The starting structure and the spin came from an earlier search over sites, shapes and spins, in r²SCAN and HSE06 in our DFT code. HSE06 relaxed it at that spin, aiming at forces under 0.05 eV/Å. Each method was then made self-consistent at that one structure and spin, from HSE06's orbitals. The contact term includes VASP's perturbative term for the core's polarisation at O, which VASP finds with a GGA's potential in every method. It leaves out the frozen core's polarisation at Ga, In, Mg and Zn. The calculation is scalar-relativistic, with no spin–orbit coupling, and so has no g shift and no orbital term. It has no vibrations either. Nuclear spins, moments and abundances are from EasySpin's table, after Stone (IAEA INDC(NDS)-0658 and 0650). For Zn the quadrupole moment is from Stone's later table (INDC(NDS)-0833).", "lab_check": "For nuclei other than transition-metal guests' own, the method passed its check against 73 measured couplings of 45 centres: HSE06's median error in a coupling's size was 7%, with 65 within 30%. DD-PBE0's was 7%, r²SCAN's 10% and PBEsol's 19%. HSE06's median error in 16 measured quadrupole couplings' sizes was 8%, and 58 of 71 centres had the point group of their source's model. Signs weren't checked, and many of the measured values were read from abstracts or from others' tables. Another 8 measured centres have no finished calculation.", "known_error": "In tests in HSE06 on a few centres, the largest coupling of the atom with the most spin changed by up to 7% in a cell twice as large (5 centres, in SiC, AlN, Si₃N₄ and HfO₂), by up to 3% with a higher cutoff and finer grids (9 centres), and by under 1% when relaxed further (10). In the first two of those tests, weaker couplings changed by up to 11% and 6%. All of those were at the Γ point. For five more centres in smaller cells of InGaZnO₄, In₂O₃ and ZnO, three of them at a mean-value point, the higher cutoff and finer grids changed none by over 4%. In narrower gaps the spin reaches further, and the errors are larger: for Se⁺ in Si, in PBEsol, 512 sites on a mesh changed the nearest Si's coupling by about 20%, and a weaker one by over a factor of two. Each PAW file was tested on a few small radicals or free ions, against all-electron X2C in PySCF in the same functional, with the coupling's operator by our own code. Each isotope below has VASP's error in a for the worst test with s-like spin, and for the worst with pure p or d spin, whose a comes from polarisation alone, where there was such a test. Those errors are percentages of the all-electron HSE06 value, and a positive one lies on the side away from zero. With p or d spin, much of r²SCAN's and PBEsol's difference from HSE06 in a is this error in the core's treatment, so b and the atoms' spins compare the functionals more fairly. The field gradients weren't tested in that way. Quadrupole couplings of B, Zn, Ga, Ge and In may be somewhat off. Searching 61 defects again, with three times the random moves, found a lower state at 7 of their 183 stable charges (4%).", "definitions": "Couplings are for H = S·A·I, with the state's whole spin S, and include the sign of the isotope's magnetic moment. The isotropic part a is the contact term. The axial part b is half of the dipolar principal value of largest size, so an axial tensor has a + 2b along its axis and a − b across it. At g = 2, 28.0 MHz splits a line by 1 mT. Vzz is the electric field gradient's principal value of largest size, and η is |Vxx − Vyy|/|Vzz|. In the methods other than HSE06, b and Vzz are from the principal values whose axes lie nearest to HSE06's. An atom's spin is the net spin, in electrons, of all the space that is nearer to it than to any other atom, so a vacancy's is shared among its neighbours. The parts by angular momentum are those within its PAW sphere, which misses much of a diffuse orbital and can take in some of a neighbour's. Places are in Å from the defect's middle. They and the axes are in the Cartesian frame of the primitive cell below. A small v is a vacancy.", "notes": ["The quadrupole coupling of Li may be somewhat too large. "], "structure_in_HSE06": {"in_words": "One Li lies on a 5-fold site of Zn, with 5 O at 1.94 to 2.40 Å. One Mg lies on a 5-fold site of Zn, with 5 O at 1.97 to 2.17 Å. Those two atoms are 3.14 Å apart.", "atoms_as_element_x_y_z_spin": ["Li 0.82 0.42 -1.27 -0.01", "Mg -0.82 -0.42 1.27 0.00", "O 0.78 0.52 -3.21 0.03", "O 2.52 -0.39 -0.81 0.00", "O -2.55 0.49 1.03 0.00", "O -0.89 -2.37 1.04 0.00", "O -0.92 -0.49 -0.89 0.00", "O 0.88 0.63 1.12 0.02", "O 0.90 2.43 -1.12 0.84", "O -0.79 -0.40 3.31 0.00"]}, "spin_on_all_atoms_by_element": {"HSE06": {"Ga": -0.01, "In": 0.0, "Li": -0.01, "Mg": 0.0, "O": 1.02, "Zn": 0.0}, "DD-PBE0": {"Ga": -0.01, "In": 0.0, "Li": -0.01, "Mg": 0.0, "O": 1.02, "Zn": 0.0}, "r²SCAN": {"Ga": -0.02, "In": 0.0, "Li": -0.01, "Mg": 0.0, "O": 1.01, "Zn": 0.01}, "PBEsol": {"Ga": -0.01, "In": 0.0, "Li": 0.0, "Mg": 0.0, "O": 0.97, "Zn": 0.04}}, "isotopes": {"⁷Li": {"I": "3/2", "γ/2π_MHz/T": 16.548, "Q_barn": -0.04, "natural_abundance_percent": 92.41, "tests_on_radicals": {"with s-like spin": {"all_electron_a_in_HSE06_MHz": 385, "VASP's_error_percent": {"HSE06": -5, "r²SCAN": -7, "PBEsol": -4}}}}, "²⁵Mg": {"I": "5/2", "γ/2π_MHz/T": -2.608, "Q_barn": 0.199, "natural_abundance_percent": 10.0, "tests_on_radicals": {"with s-like spin": {"all_electron_a_in_HSE06_MHz": -177, "VASP's_error_percent": {"HSE06": 0, "r²SCAN": -6, "PBEsol": 0}}, "VASP's_error_in_b_in_HSE06_percent": 1}}, "¹⁷O": {"I": "5/2", "γ/2π_MHz/T": -5.774, "Q_barn": -0.0256, "natural_abundance_percent": 0.038, "tests_on_radicals": {"with s-like spin": {"all_electron_a_in_HSE06_MHz": -275, "VASP's_error_percent": {"HSE06": 3, "r²SCAN": 15, "PBEsol": 6}}, "with pure p spin": {"all_electron_a_in_HSE06_MHz": -58.8, "VASP's_error_percent": {"HSE06": 5, "r²SCAN": 69, "PBEsol": 19}}, "VASP's_error_in_b_in_HSE06_percent": 2}}, "⁶⁹Ga": {"I": "3/2", "γ/2π_MHz/T": 10.248, "Q_barn": 0.171, "natural_abundance_percent": 60.108, "tests_on_radicals": {"with s-like spin": {"all_electron_a_in_HSE06_MHz": 1783, "VASP's_error_percent": {"HSE06": -1, "r²SCAN": -3, "PBEsol": 0}}, "with pure p spin": {"all_electron_a_in_HSE06_MHz": -310, "VASP's_error_percent": {"HSE06": 22, "r²SCAN": 31, "PBEsol": 5}}, "VASP's_error_in_b_in_HSE06_percent": -2}}, "¹¹⁵In": {"I": "9/2", "γ/2π_MHz/T": 9.386, "Q_barn": 0.77, "natural_abundance_percent": 95.71, "tests_on_radicals": {"with s-like spin": {"all_electron_a_in_HSE06_MHz": 3007, "VASP's_error_percent": {"HSE06": -3, "r²SCAN": 0, "PBEsol": 1}}, "with pure p spin": {"all_electron_a_in_HSE06_MHz": -489, "VASP's_error_percent": {"HSE06": -3, "r²SCAN": 2, "PBEsol": -2}}, "VASP's_error_in_b_in_HSE06_percent": 0}}, "⁶⁷Zn": {"I": "5/2", "γ/2π_MHz/T": 2.669, "Q_barn": 0.122, "natural_abundance_percent": 4.1, "tests_on_radicals": {"with s-like spin": {"all_electron_a_in_HSE06_MHz": 577, "VASP's_error_percent": {"HSE06": -2, "r²SCAN": -1, "PBEsol": 0}}, "VASP's_error_in_b_in_HSE06_percent": 3}}}, "about_the_shells": "No symmetry was imposed on the runs. The approximate point group has those of the crystal's operations that keep the nearby atoms within 0.07 Å (0.2 Å in a flexible network, if its bonds match), and the main spins and their couplings within 15%, in HSE06 or on a mesh if one was run. Spins and tensors are averaged over it, since the supercell and its k-point often have less symmetry than the defect. Where they split like nuclei by more than that, the group found is too low. A shell is the nuclei of one element that lie about as far from the defect's middle and whose principal values match within about 5% of the largest, by symmetry or by chance. Its values are their mean, and its place, neighbours and axis are those of one of them. Only the defect's own atoms, those with the most spin and the most strongly coupled are given, and none that lies nearly as close to the defect's image in the next cell. The values are for one frozen structure, whose spin can be gathered on fewer atoms than ESR finds. A real centre that hops or tunnels between like distortions shows their average, and one on another of the host's sites may differ.", "approximate_point_group": "C1", "shells": [{"nucleus": "⁷Li", "count": 1, "role": "the defect's own", "place_Å": "0.82 0.42 -1.27", "from_the_nearest_atom_with_the_most_spin_Å": 2.03, "neighbours": "4 O at 1.94 to 2.03 Å", "spin_on_each_atom": {"HSE06": -0.005, "DD-PBE0": -0.005, "r²SCAN": -0.005, "PBEsol": -0.003}, "spin_in_its_sphere_in_HSE06": {"p": -0.001}, "isotropic_a_MHz": {"HSE06": -2.93, "DD-PBE0": -2.95, "PBEsol": -2.01}, "axial_b_MHz": {"HSE06": 2.53, "DD-PBE0": 2.53, "r²SCAN": 2.11, "PBEsol": 1.51}, "principal_values_in_HSE06_MHz": [-5.96, -4.97, 2.12], "axis_of_b_in_HSE06": "0.04 1.00 0.05", "quadrupole_coupling_eQVzz/h_MHz": {"HSE06": -0.13, "DD-PBE0": -0.13, "r²SCAN": -0.12, "PBEsol": -0.08}}, {"nucleus": "²⁵Mg", "count": 1, "role": "the defect's own", "place_Å": "-0.82 -0.42 1.27", "from_the_nearest_atom_with_the_most_spin_Å": 4.1, "neighbours": "5 O at 1.97 to 2.17 Å", "spin_on_each_atom": {"HSE06": 0.0, "DD-PBE0": 0.0, "r²SCAN": 0.0, "PBEsol": 0.0}, "isotropic_a_MHz": {"HSE06": 0.14, "DD-PBE0": 0.14, "r²SCAN": 0.21, "PBEsol": 0.2}, "axial_b_MHz": {"HSE06": -0.07, "DD-PBE0": -0.07, "r²SCAN": -0.07, "PBEsol": -0.06}, "principal_values_in_HSE06_MHz": [0.23, 0.2, 0.01], "axis_of_b_in_HSE06": "0.54 0.68 -0.49", "quadrupole_coupling_eQVzz/h_MHz": {"HSE06": -2.63, "DD-PBE0": -2.62, "r²SCAN": -2.54, "PBEsol": -2.64}, "η_in_HSE06": 0.45}, {"nucleus": "¹⁷O", "count": 1, "role": "the one with the most spin in HSE06", "place_Å": "0.90 2.43 -1.12", "neighbours": "1 Ga at 1.91 Å, 1 Li at 2.03 Å and 1 Zn at 2.03 Å", "spin_on_each_atom": {"HSE06": 0.842, "DD-PBE0": 0.843, "r²SCAN": 0.734, "PBEsol": 0.542}, "spin_in_its_sphere_in_HSE06": {"s": 0.012, "p": 0.678}, "isotropic_a_MHz": {"HSE06": -50.5, "DD-PBE0": -49.9, "r²SCAN": -93.1, "PBEsol": -22.9}, "core's_part_of_a_in_HSE06_MHz": 109, "axial_b_MHz": {"HSE06": -127, "DD-PBE0": -127, "r²SCAN": -112, "PBEsol": -80.7}, "principal_values_in_HSE06_MHz": [-304, 77.2, 75.5], "axis_of_b_in_HSE06": "0.04 0.04 1.00", "quadrupole_coupling_eQVzz/h_MHz": {"HSE06": -13.7, "DD-PBE0": -13.8, "r²SCAN": -11.4, "PBEsol": -7.17}, "η_in_HSE06": 0.35}, {"nucleus": "⁶⁹Ga", "count": 1, "place_Å": "2.55 3.42 -1.18", "from_the_nearest_atom_with_the_most_spin_Å": 1.91, "neighbours": "5 O at 1.87 to 2.11 Å", "spin_on_each_atom": {"HSE06": -0.011, "DD-PBE0": -0.011, "r²SCAN": -0.011, "PBEsol": -0.007}, "spin_in_its_sphere_in_HSE06": {"s": -0.005, "p": -0.01}, "isotropic_a_MHz": {"HSE06": -82.0, "DD-PBE0": -81.3, "r²SCAN": -79.0, "PBEsol": -68.5}, "axial_b_MHz": {"HSE06": -1.11, "DD-PBE0": -1.09, "r²SCAN": -1.34, "PBEsol": -0.93}, "principal_values_in_HSE06_MHz": [-84.3, -81.7, -80.1], "axis_of_b_in_HSE06": "0.84 0.42 -0.35", "quadrupole_coupling_eQVzz/h_MHz": {"HSE06": -13.0, "DD-PBE0": -13.0, "r²SCAN": -11.3, "PBEsol": -8.69}, "η_in_HSE06": 0.98}, {"nucleus": "⁶⁹Ga", "count": 1, "place_Å": "0.84 2.42 1.54", "from_the_nearest_atom_with_the_most_spin_Å": 2.65, "neighbours": "4 O at 1.84 to 1.88 Å", "spin_on_each_atom": {"HSE06": -0.004, "DD-PBE0": -0.004, "r²SCAN": -0.005, "PBEsol": -0.002}, "spin_in_its_sphere_in_HSE06": {"s": -0.002, "p": -0.004, "d": 0.001}, "isotropic_a_MHz": {"HSE06": -32.3, "DD-PBE0": -32.2, "r²SCAN": -31.9, "PBEsol": -20.1}, "axial_b_MHz": {"HSE06": -0.32, "DD-PBE0": -0.32, "r²SCAN": -0.38, "PBEsol": -0.16}, "principal_values_in_HSE06_MHz": [-33.0, -32.2, -31.8], "axis_of_b_in_HSE06": "-0.61 -0.35 0.71", "quadrupole_coupling_eQVzz/h_MHz": {"HSE06": 11.4, "DD-PBE0": 11.4, "r²SCAN": 11.0, "PBEsol": 10.9}, "η_in_HSE06": 0.65}, {"nucleus": "¹⁷O", "count": 1, "place_Å": "2.35 3.32 0.92", "from_the_nearest_atom_with_the_most_spin_Å": 2.65, "neighbours": "2 Ga at 1.86 to 2.11 Å and 2 Zn at 2.03 to 2.04 Å", "spin_on_each_atom": {"HSE06": 0.051, "DD-PBE0": 0.05, "r²SCAN": 0.063, "PBEsol": 0.064}, "spin_in_its_sphere_in_HSE06": {"s": 0.001, "p": 0.047}, "isotropic_a_MHz": {"HSE06": -5.47, "DD-PBE0": -5.4, "r²SCAN": -6.21, "PBEsol": 0.01}, "core's_part_of_a_in_HSE06_MHz": 7.85, "axial_b_MHz": {"HSE06": -9.55, "DD-PBE0": -9.51, "r²SCAN": -11.5, "PBEsol": -11.0}, "principal_values_in_HSE06_MHz": [-24.6, 4.18, 3.97], "axis_of_b_in_HSE06": "0.59 0.35 0.73", "quadrupole_coupling_eQVzz/h_MHz": {"HSE06": -2.71, "DD-PBE0": -2.71, "r²SCAN": -2.59, "PBEsol": -2.53}, "η_in_HSE06": 0.41}, {"nucleus": "¹¹⁵In", "count": 1, "place_Å": "0.81 2.40 -4.22", "from_the_nearest_atom_with_the_most_spin_Å": 3.11, "neighbours": "6 O at 2.14 to 2.26 Å", "spin_on_each_atom": {"HSE06": -0.003, "DD-PBE0": -0.003, "r²SCAN": -0.003, "PBEsol": -0.002}, "spin_in_its_sphere_in_HSE06": {"s": -0.001, "p": -0.002}, "isotropic_a_MHz": {"HSE06": -15.4, "DD-PBE0": -14.9, "r²SCAN": -14.9, "PBEsol": -16.8}, "axial_b_MHz": {"HSE06": -0.53, "DD-PBE0": -0.53, "r²SCAN": -0.43, "PBEsol": -0.28}, "principal_values_in_HSE06_MHz": [-16.4, -15.0, -14.7], "axis_of_b_in_HSE06": "0.23 0.00 0.97", "quadrupole_coupling_eQVzz/h_MHz": {"HSE06": 209, "DD-PBE0": 209, "r²SCAN": 200, "PBEsol": 203}, "η_in_HSE06": 0.57}, {"nucleus": "⁶⁷Zn", "count": 1, "place_Å": "-0.89 3.38 -1.24", "from_the_nearest_atom_with_the_most_spin_Å": 2.03, "neighbours": "4 O at 1.97 to 2.03 Å", "spin_on_each_atom": {"HSE06": -0.001, "DD-PBE0": -0.001, "r²SCAN": 0.004, "PBEsol": 0.011}, "spin_in_its_sphere_in_HSE06": {"s": -0.004, "p": -0.005, "d": 0.007}, "isotropic_a_MHz": {"HSE06": -13.9, "DD-PBE0": -13.7, "r²SCAN": -14.7, "PBEsol": -13.6}, "axial_b_MHz": {"HSE06": -0.75, "DD-PBE0": -0.76, "r²SCAN": -1.24, "PBEsol": -1.66}, "principal_values_in_HSE06_MHz": [-15.4, -13.2, -13.0], "axis_of_b_in_HSE06": "0.48 0.87 -0.06", "quadrupole_coupling_eQVzz/h_MHz": {"HSE06": 10.8, "DD-PBE0": 10.9, "r²SCAN": 9.82, "PBEsol": 7.77}, "η_in_HSE06": 0.42}], "agreement_between_methods": {"about": "Each is against HSE06. The overlap is 1 − Σ|s − s′|/Σ(|s| + |s′|) over all atoms, and is 1 where their spins are the same. The counts and the mean are over the shells above that have a principal value of 5 MHz or more in HSE06, and the mean is of the changes' sizes, in the principal value whose axis lies nearest to that of HSE06's largest. DD-PBE0 has nearly HSE06's share of exact exchange in this host, so their agreement is little test.", "DD-PBE0": {"overlap_of_the_atoms'_spins": 1.0, "shells_with_the_same_sign_of_a": "7 of 7", "same_strongest_shell": true, "mean_change_in_the_largest_principal_value_percent": 1}, "r²SCAN": {"overlap_of_the_atoms'_spins": 0.89, "shells_with_the_same_sign_of_a": "6 of 6", "same_strongest_shell": true, "mean_change_in_the_largest_principal_value_percent": 7}, "PBEsol": {"overlap_of_the_atoms'_spins": 0.7, "shells_with_the_same_sign_of_a": "6 of 7", "same_strongest_shell": true, "mean_change_in_the_largest_principal_value_percent": 21}}, "host_crystal": {"space_group": "P2/m", "primitive_cell_Å": ["6.6346 0.0248 0.0275", "-1.6479 2.8543 0.0000", "1.6985 0.9806 8.6074"], "supercell_matrix": [[-2, -3, 1], [0, 3, -1], [-1, -3, -1]], "nearest_image_Å": 13.2}, "run_times": ["a rough start in PBEsol or PBEsol+U, an HSE06 relaxation, and the couplings in HSE06 and then in the three other methods, in VASP (168 atoms): 6,151 s on 32 vCPUs (AMD EPYC)."]}